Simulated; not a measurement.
{"material": "amorphous Fe₇₁B₂₄W₅", "nominal_atomic_percent": {"B": 24.0, "Fe": 71.0, "W": 5.0}, "how_its_cells_were_made": "The learned potential PET-OMat-S 1.0 cooled 4 melts of about 100 atoms (starting temperature 2400 to 2600 K) at 65 to 73 K/ps, with its pressure corrected to DFT's, to 45% of their starting temperature, and then to 300 K in a few ps. VASP, in r²SCAN at one k-point, with collinear spin from a ferromagnetic start, then relaxed each glass's atoms and volume at 0 K. So fast a quench leaves more disorder than a real glass has, and the composition may really crystallise or unmix.", "cell": "Number 1 of 4. One cell's values scatter about the glass's.", "atoms_in_the_cell": {"B": 24, "Fe": 71, "W": 5}, "structure": {"method": "A learned potential's quench, relaxed in r²SCAN by VASP.", "cubic_cell_side_angstrom": 10.17, "positions_angstrom": {"B": [[6.72, 7.27, 0.49], [8.84, 0.61, 1.78], [5.54, 3.69, 2.42], [9.88, 7.39, 9.91], [2.77, 1.1, 1.08], [2.72, 2.98, 4.1], [5.94, 9.59, 2.97], [4.93, 1.79, 7.85], [1.75, 0.7, 7.06], [5.15, 4.87, 5.88], [0.56, 3.76, 0.9], [3.97, 7.67, 8.49], [7.66, 6.83, 7.61], [8.86, 0.27, 7.62], [1.18, 3.58, 6.85], [7.56, 8.8, 3.09], [5.83, 2.52, 9.35], [8.46, 9.27, 4.57], [9.87, 0.84, 9.12], [1.13, 9.91, 4.0], [4.4, 8.56, 6.04], [5.18, 6.37, 0.74], [7.22, 10.07, 7.76], [3.4, 9.96, 0.01]], "Fe": [[8.21, 3.38, 5.66], [3.4, 6.06, 9.75], [2.29, 7.7, 7.08], [0.52, 9.32, 7.89], [4.6, 0.14, 1.66], [6.31, 8.93, 4.92], [7.08, 9.46, 1.12], [8.72, 4.49, 3.52], [5.83, 0.34, 9.27], [9.98, 6.99, 7.79], [1.44, 1.96, 5.33], [4.07, 9.16, 3.92], [5.9, 6.33, 8.91], [2.32, 3.52, 9.89], [5.89, 8.4, 7.66], [1.32, 5.98, 5.87], [7.41, 3.85, 9.74], [4.93, 4.18, 0.32], [7.94, 8.48, 9.12], [0.27, 4.04, 5.14], [8.27, 8.58, 6.57], [4.12, 6.18, 7.1], [9.79, 3.02, 9.44], [6.89, 4.83, 7.26], [1.73, 0.77, 9.33], [4.55, 3.77, 4.18], [4.02, 1.84, 9.82], [5.82, 2.86, 5.96], [2.02, 9.45, 1.76], [2.48, 1.11, 3.25], [7.01, 2.85, 3.64], [2.01, 8.21, 9.61], [2.06, 5.05, 7.97], [7.5, 0.62, 3.23], [3.4, 7.46, 1.87], [0.94, 3.48, 2.9], [2.44, 5.15, 3.83], [3.09, 4.11, 5.96], [5.63, 0.35, 6.5], [7.75, 0.94, 5.58], [4.69, 3.94, 8.05], [10.09, 0.11, 5.78], [8.26, 6.05, 9.49], [2.4, 9.59, 5.59], [4.42, 5.37, 2.37], [0.18, 6.22, 3.54], [9.88, 9.38, 0.37], [1.96, 7.82, 3.79], [3.7, 1.53, 5.75], [8.11, 1.12, 10.08], [9.76, 9.14, 2.89], [2.09, 5.14, 1.52], [8.1, 7.11, 4.04], [4.2, 6.62, 4.66], [8.77, 5.88, 5.83], [6.3, 6.79, 5.99], [6.98, 5.13, 1.65], [3.54, 2.9, 2.05], [10.12, 1.94, 7.31], [9.46, 5.25, 1.36], [0.94, 7.25, 1.45], [0.1, 8.04, 5.28], [5.21, 1.26, 3.83], [8.53, 7.45, 1.5], [4.9, 8.39, 10.12], [6.17, 2.09, 1.26], [9.5, 4.48, 7.61], [8.55, 2.89, 1.64], [0.68, 5.52, 9.68], [6.46, 5.19, 4.18], [2.65, 2.46, 7.79]], "W": [[7.37, 2.17, 7.81], [5.88, 7.44, 2.59], [0.58, 1.51, 1.25], [3.61, 9.87, 7.94], [9.62, 1.68, 3.82]]}}, "density": {"method": "The volume that VASP's r²SCAN gave after the learned potential's quench.", "known_error": "Against 31 measured amorphous metals it was 3% high on average, and its root-mean-square error in a change was 9%.", "g_per_cm3": 8.12}}